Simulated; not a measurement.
{"material": "amorphous Al₀.₆Zr₀.₄O₁.₇ on 4H-SiC", "family": "amorphous insulators on GaN and silicon carbide", "design": {"channel": "4H-SiC", "host": "Al", "guest": "Zr", "share": 0.4, "nitrogen": 0}, "what": "one periodic stack of amorphous Al₀.₆Zr₀.₄O₁.₇ and 4H-SiC(0001), with two interfaces", "formula": "Al24Zr16C120H24O80Si120", "method": "Quenched from the melt with the learned potential PET-MAD, and partly relaxed in r²SCAN with the channel's inner planes held. The barriers use this stack's line-up, HSE06 edges for the channel, and dielectric-dependent PBE0 edges for the vibrating glass. The channel is two mirrored halves, whose backs are capped with hydrogen and face each other across a gap.", "check_against_measurements": {"summary": "Barriers for holes were compared with 18 photoemission values from three groups, mostly of simple oxides on GaN. A change of insulator within one group's values was 0.63 eV off, against 1.03 eV for predicting no change, but among the metal oxides alone it was hardly better than predicting no change. Barriers for electrons failed the same check (1.6 eV off, no better than no change), and oxynitrides, the interface's own dipole and the other properties are unchecked.", "properties": {"barrier for holes": {"bar": "missed, with an error in a change of 0.63 eV, where 0.5 was allowed and predicting no change gives 1.03", "least_change_taken_as_resolved": "0.65 eV"}}, "failed": {"barrier for electrons": "an error in a change of 1.63 eV, against a bar of 0.50 and 1.60 for predicting no change"}}, "known_limit": "Against 12 measured cases on GaN and SiC, ten of this method's conduction edges were within about 0.8 eV, as often high as low. MgO's was about 3 eV too low, and that of an oxide of Al and Ti 1.5 eV too high. So a change in the barrier for electrons between insulators was no better than predicting none.", "caveats": ["By our own rule, a cell is partly crystallised if its cations' strongest Bragg peak is over half a perfect crystal's. Glassy ones have 0.15 to 0.4 of it, and some lie between.", "The hybrid's gaps of these glasses can miss those of real films by about 2 eV either way. Silica's is 9.9 eV against a measured 8.9 (Afanas'ev and Stesmans, 2000), and MgO's barriers on GaN are 2.3 eV for holes and 0.1 for electrons, against a measured 1.2 and 2.8 (Supardan and colleagues, 2019)."], "against_photoemission": "This very pair wasn't compared. In the check's Al₂O₃ on 4H-SiC, the insulator's conduction edge over the channel's valence edge is 0.82 eV below one group's measured value, and the barrier for holes is 0.71 eV above one group's measured value. This design may miss by another amount.", "quench_ps": 13.8, "partly_crystallised": false, "strongest_bragg_peak_of_the_cations": 0.214, "barriers_ev": {"electrons": 0.759, "holes": 2.74}, "r2scan_gap_at_one_k_point_ev": 2.494, "largest_force_left_ev_angstrom": 0.121, "structure_from_learned_potential": {"lattice_angstrom": [[9.228, 5.328, 0.0], [-9.228, 5.328, 0.0], [0.0, 0.0, 45.099]], "sites_fractional": [["Si", 0.0007, 0.5002, 0.6068], ["Si", 0.1705, 0.8365, 0.6074], ["Si", 0.0042, 0.0008, 0.6077], ["Si", 0.1634, 0.3309, 0.6083], ["Si", 0.3354, 0.6683, 0.6076], ["Si", 0.3355, 0.1656, 0.6079], ["Si", 0.5041, 0.5007, 0.6086], ["Si", 0.6678, 0.8305, 0.6074], ["Si", 0.5051, 0.0014, 0.6071], ["Si", 0.6699, 0.336, 0.6074], ["Si", 0.8411, 0.6716, 0.6093], ["Si", 0.8303, 0.1659, 0.6085], ["C", 0.1682, 0.6685, 0.5942], ["C", 0.3366, 0.9999, 0.5934], ["C", 0.1691, 0.1672, 0.594], ["C", 0.3342, 0.4988, 0.595], ["C", 0.5028, 0.8343, 0.5932], ["C", 0.5009, 0.3334, 0.5941], ["C", 0.6711, 0.6657, 0.5941], ["C", 0.8359, 0.0004, 0.5947], ["C", 0.668, 0.1687, 0.5934], ["C", 0.8358, 0.5034, 0.5938], ["C", 0.0043, 0.8358, 0.5938], ["C", 0.9985, 0.3322, 0.5938], ["Si", 0.167, 0.6673, 0.552], ["Si", 0.3338, 0.9998, 0.5517], ["Si", 0.1671, 0.1668, 0.552], ["Si", 0.3336, 0.4996, 0.5525], ["Si", 0.5004, 0.8335, 0.5517], ["Si", 0.4999, 0.3334, 0.5521], ["Si", 0.6675, 0.6662, 0.5522], ["Si", 0.8338, 0.0002, 0.5523], ["Si", 0.6669, 0.167, 0.5518], ["Si", 0.8334, 0.5008, 0.552], ["Si", 0.0005, 0.8337, 0.5518], ["Si", 0.9994, 0.3328, 0.552], ["C", 0.1667, 0.5, 0.538], ["C", 0.3333, 0.8333, 0.538], ["C", 0.1667, 1.0, 0.538], ["C", 0.3333, 0.3333, 0.538], ["C", 0.5, 0.6667, 0.538], ["C", 0.5, 0.1667, 0.538], ["C", 0.6667, 0.5, 0.538], ["C", 0.8333, 0.8333, 0.538], ["C", 0.6667, 1.0, 0.538], ["C", 0.8333, 0.3333, 0.538], ["C", 0.0, 0.6667, 0.538], ["C", 0.0, 0.1667, 0.538], ["Si", 0.1667, 0.5, 0.496], ["Si", 0.3333, 0.8333, 0.496], ["Si", 0.1667, 1.0, 0.496], ["Si", 0.3333, 0.3333, 0.496], ["Si", 0.5, 0.6667, 0.496], ["Si", 0.5, 0.1667, 0.496], ["Si", 0.6667, 0.5, 0.496], ["Si", 0.8333, 0.8333, 0.496], ["Si", 0.6667, 1.0, 0.496], ["Si", 0.8333, 0.3333, 0.496], ["Si", 0.0, 0.6667, 0.496], ["Si", 0.0, 0.1667, 0.496], ["C", 0.1667, 0.6667, 0.482], ["C", 0.3333, 0.0, 0.482], ["C", 0.1667, 0.1667, 0.482], ["C", 0.3333, 0.5, 0.482], ["C", 0.5, 0.8333, 0.482], ["C", 0.5, 0.3333, 0.482], ["C", 0.6667, 0.6667, 0.482], ["C", 0.8333, 0.0, 0.482], ["C", 0.6667, 0.1667, 0.482], ["C", 0.8333, 0.5, 0.482], ["C", 0.0, 0.8333, 0.482], ["C", 0.0, 0.3333, 0.482], ["Si", 0.1667, 0.6667, 0.4401], ["Si", 0.3333, 0.0, 0.4401], ["Si", 0.1667, 0.1667, 0.4401], ["Si", 0.3333, 0.5, 0.4401], ["Si", 0.5, 0.8333, 0.4401], ["Si", 0.5, 0.3333, 0.4401], ["Si", 0.6667, 0.6667, 0.4401], ["Si", 0.8333, 0.0, 0.4401], ["Si", 0.6667, 0.1667, 0.4401], ["Si", 0.8333, 0.5, 0.4401], ["Si", 0.0, 0.8333, 0.4401], ["Si", 0.0, 0.3333, 0.4401], ["C", 1.0, 0.5, 0.4263], ["C", 0.1667, 0.8333, 0.4263], ["C", 0.0, 0.0, 0.4263], ["C", 0.1667, 0.3333, 0.4263], ["C", 0.3333, 0.6667, 0.4263], ["C", 0.3333, 0.1667, 0.4263], ["C", 0.5, 0.5, 0.4263], ["C", 0.6667, 0.8333, 0.4263], ["C", 0.5, 1.0, 0.4263], ["C", 0.6667, 0.3333, 0.4263], ["C", 0.8333, 0.6667, 0.4263], ["C", 0.8333, 0.1667, 0.4263], ["Si", 1.0, 0.5, 0.3843], ["Si", 0.1667, 0.8333, 0.3843], ["Si", 0.0, 0.0, 0.3843], ["Si", 0.1667, 0.3333, 0.3843], ["Si", 0.3333, 0.6667, 0.3843], ["Si", 0.3333, 0.1667, 0.3843], ["Si", 0.5, 0.5, 0.3843], ["Si", 0.6667, 0.8333, 0.3843], ["Si", 0.5, 1.0, 0.3843], ["Si", 0.6667, 0.3333, 0.3843], ["Si", 0.8333, 0.6667, 0.3843], ["Si", 0.8333, 0.1667, 0.3843], ["C", 0.1667, 0.6667, 0.3703], ["C", 0.3333, 0.0, 0.3703], ["C", 0.1667, 0.1667, 0.3703], ["C", 0.3333, 0.5, 0.3703], ["C", 0.5, 0.8333, 0.3703], ["C", 0.5, 0.3333, 0.3703], ["C", 0.6667, 0.6667, 0.3703], ["C", 0.8333, 0.0, 0.3703], ["C", 0.6667, 0.1667, 0.3703], ["C", 0.8333, 0.5, 0.3703], ["C", 0.0, 0.8333, 0.3703], ["C", 0.0, 0.3333, 0.3703], ["H", 0.1667, 0.6667, 0.3466], ["H", 0.3333, 0.0, 0.3466], ["H", 0.1667, 0.1667, 0.3466], ["H", 0.3333, 0.5, 0.3466], ["H", 0.5, 0.8333, 0.3466], ["H", 0.5, 0.3333, 0.3466], ["H", 0.6667, 0.6667, 0.3466], ["H", 0.8333, 0.0, 0.3466], ["H", 0.6667, 0.1667, 0.3466], ["H", 0.8333, 0.5, 0.3466], ["H", 0.0, 0.8333, 0.3466], ["H", 0.0, 0.3333, 0.3466], ["Si", 0.9964, 0.4997, 0.0012], ["Si", 0.1613, 0.8322, 0.9996], ["Si", 0.9994, 0.0028, 0.9999], ["Si", 0.1699, 0.3383, 0.9992], ["Si", 0.3281, 0.6705, 0.0], ["Si", 0.3351, 0.168, 0.998], ["Si", 0.5001, 0.5079, 0.0026], ["Si", 0.6696, 0.8386, 0.0007], ["Si", 0.4999, 0.0012, 0.9975], ["Si", 0.6672, 0.3429, 0.9982], ["Si", 0.8298, 0.6711, 0.0], ["Si", 0.8387, 0.1695, 0.9982], ["C", 0.1636, 0.6674, 0.0144], ["C", 0.3335, 0.0006, 0.0126], ["C", 0.1696, 0.1703, 0.0127], ["C", 0.3323, 0.5059, 0.0143], ["C", 0.4989, 0.8356, 0.013], ["C", 0.4996, 0.3369, 0.0132], ["C", 0.6663, 0.6722, 0.0154], ["C", 0.8335, 0.0036, 0.0147], ["C", 0.6676, 0.1719, 0.0108], ["C", 0.8314, 0.5034, 0.0142], ["C", 0.9984, 0.8355, 0.0139], ["C", 0.0017, 0.3349, 0.0138], ["Si", 0.1663, 0.6668, 0.056], ["Si", 0.3335, 0.0002, 0.055], ["Si", 0.1674, 0.1673, 0.0551], ["Si", 0.3328, 0.5012, 0.056], ["Si", 0.4997, 0.8339, 0.0554], ["Si", 0.5, 0.3334, 0.0555], ["Si", 0.6671, 0.6681, 0.0565], ["Si", 0.8334, 0.0008, 0.0559], ["Si", 0.6668, 0.1677, 0.0545], ["Si", 0.8326, 0.5003, 0.0558], ["Si", 0.9996, 0.8336, 0.0556], ["Si", 0.0002, 0.3329, 0.0555], ["C", 0.1667, 0.5, 0.0697], ["C", 0.3333, 0.8333, 0.0697], ["C", 0.1667, 1.0, 0.0697], ["C", 0.3333, 0.3333, 0.0697], ["C", 0.5, 0.6667, 0.0697], ["C", 0.5, 0.1667, 0.0697], ["C", 0.6667, 0.5, 0.0697], ["C", 0.8333, 0.8333, 0.0697], ["C", 0.6667, 1.0, 0.0697], ["C", 0.8333, 0.3333, 0.0697], ["C", 0.0, 0.6667, 0.0697], ["C", 0.0, 0.1667, 0.0697], ["Si", 0.1667, 0.5, 0.1117], ["Si", 0.3333, 0.8333, 0.1117], ["Si", 0.1667, 1.0, 0.1117], ["Si", 0.3333, 0.3333, 0.1117], ["Si", 0.5, 0.6667, 0.1117], ["Si", 0.5, 0.1667, 0.1117], ["Si", 0.6667, 0.5, 0.1117], ["Si", 0.8333, 0.8333, 0.1117], ["Si", 0.6667, 1.0, 0.1117], ["Si", 0.8333, 0.3333, 0.1117], ["Si", 0.0, 0.6667, 0.1117], ["Si", 0.0, 0.1667, 0.1117], ["C", 0.1667, 0.6667, 0.1256], ["C", 0.3333, 0.0, 0.1256], ["C", 0.1667, 0.1667, 0.1256], ["C", 0.3333, 0.5, 0.1256], ["C", 0.5, 0.8333, 0.1256], ["C", 0.5, 0.3333, 0.1256], ["C", 0.6667, 0.6667, 0.1256], ["C", 0.8333, 0.0, 0.1256], ["C", 0.6667, 0.1667, 0.1256], ["C", 0.8333, 0.5, 0.1256], ["C", 0.0, 0.8333, 0.1256], ["C", 0.0, 0.3333, 0.1256], ["Si", 0.1667, 0.6667, 0.1675], ["Si", 0.3333, 0.0, 0.1675], ["Si", 0.1667, 0.1667, 0.1675], ["Si", 0.3333, 0.5, 0.1675], ["Si", 0.5, 0.8333, 0.1675], ["Si", 0.5, 0.3333, 0.1675], ["Si", 0.6667, 0.6667, 0.1675], ["Si", 0.8333, 0.0, 0.1675], ["Si", 0.6667, 0.1667, 0.1675], ["Si", 0.8333, 0.5, 0.1675], ["Si", 0.0, 0.8333, 0.1675], ["Si", 0.0, 0.3333, 0.1675], ["C", 1.0, 0.5, 0.1813], ["C", 0.1667, 0.8333, 0.1813], ["C", 0.0, 0.0, 0.1813], ["C", 0.1667, 0.3333, 0.1813], ["C", 0.3333, 0.6667, 0.1813], ["C", 0.3333, 0.1667, 0.1813], ["C", 0.5, 0.5, 0.1813], ["C", 0.6667, 0.8333, 0.1813], ["C", 0.5, 1.0, 0.1813], ["C", 0.6667, 0.3333, 0.1813], ["C", 0.8333, 0.6667, 0.1813], ["C", 0.8333, 0.1667, 0.1813], ["Si", 1.0, 0.5, 0.2233], ["Si", 0.1667, 0.8333, 0.2233], ["Si", 0.0, 0.0, 0.2233], ["Si", 0.1667, 0.3333, 0.2233], ["Si", 0.3333, 0.6667, 0.2233], ["Si", 0.3333, 0.1667, 0.2233], ["Si", 0.5, 0.5, 0.2233], ["Si", 0.6667, 0.8333, 0.2233], ["Si", 0.5, 1.0, 0.2233], ["Si", 0.6667, 0.3333, 0.2233], ["Si", 0.8333, 0.6667, 0.2233], ["Si", 0.8333, 0.1667, 0.2233], ["C", 0.1667, 0.6667, 0.2373], ["C", 0.3333, 0.0, 0.2373], ["C", 0.1667, 0.1667, 0.2373], ["C", 0.3333, 0.5, 0.2373], ["C", 0.5, 0.8333, 0.2373], ["C", 0.5, 0.3333, 0.2373], ["C", 0.6667, 0.6667, 0.2373], ["C", 0.8333, 0.0, 0.2373], ["C", 0.6667, 0.1667, 0.2373], ["C", 0.8333, 0.5, 0.2373], ["C", 0.0, 0.8333, 0.2373], ["C", 0.0, 0.3333, 0.2373], ["H", 0.1667, 0.6667, 0.261], ["H", 0.3333, 0.0, 0.261], ["H", 0.1667, 0.1667, 0.261], ["H", 0.3333, 0.5, 0.261], ["H", 0.5, 0.8333, 0.261], ["H", 0.5, 0.3333, 0.261], ["H", 0.6667, 0.6667, 0.261], ["H", 0.8333, 0.0, 0.261], ["H", 0.6667, 0.1667, 0.261], ["H", 0.8333, 0.5, 0.261], ["H", 0.0, 0.8333, 0.261], ["H", 0.0, 0.3333, 0.261], ["O", 0.0922, 0.6016, 0.9144], ["Zr", 0.9248, 0.492, 0.6818], ["Zr", 0.9095, 0.9966, 0.7282], ["Zr", 0.8708, 0.759, 0.8879], ["Al", 0.4943, 0.7166, 0.6642], ["O", 0.5033, 0.0056, 0.644], ["O", 0.5457, 0.2411, 0.7994], ["O", 0.4116, 0.5926, 0.8556], ["O", 0.8314, 0.4702, 0.8106], ["O", 0.7278, 0.2213, 0.8415], ["O", 0.884, 0.0671, 0.688], ["Al", 0.2409, 0.4447, 0.7025], ["O", 0.8429, 0.6756, 0.7717], ["O", 0.9931, 0.5737, 0.7531], ["Zr", 0.0329, 0.4026, 0.753], ["Al", 0.9873, 0.6006, 0.8326], ["Al", 0.694, 0.6388, 0.7489], ["O", 0.3511, 0.0086, 0.6995], ["O", 0.853, 0.1638, 0.9623], ["Zr", 0.3922, 0.287, 0.7828], ["O", 0.3908, 0.7692, 0.7397], ["O", 0.6772, 0.8539, 0.9638], ["O", 0.8094, 0.7676, 0.7218], ["O", 0.7857, 0.5631, 0.9146], ["O", 0.0418, 0.3473, 0.7983], ["Al", 0.7112, 0.0549, 0.676], ["O", 0.063, 0.4407, 0.7033], ["O", 0.3185, 0.6748, 0.962], ["O", 0.4654, 0.7294, 0.9144], ["O", 0.3748, 0.4657, 0.7923], ["O", 0.3418, 0.6738, 0.6433], ["Zr", 0.2447, 0.4835, 0.8263], ["O", 0.722, 0.4554, 0.696], ["Al", 0.7316, 0.1263, 0.7456], ["O", 0.9123, 0.6471, 0.8605], ["O", 0.0166, 0.9991, 0.6451], ["O", 0.3979, 0.9242, 0.8048], ["O", 0.3134, 0.9024, 0.9147], ["O", 0.3591, 0.2025, 0.7424], ["O", 0.6549, 0.8161, 0.643], ["Al", 0.859, 0.0142, 0.9428], ["O", 0.9031, 0.0043, 0.807], ["Zr", 0.0113, 0.7722, 0.7377], ["Al", 0.215, 0.7475, 0.9372], ["Al", 0.5461, 0.7847, 0.7225], ["O", 0.6978, 0.1726, 0.7041], ["O", 0.0871, 0.7565, 0.8097], ["O", 0.0279, 0.9533, 0.7588], ["O", 0.9885, 0.0022, 0.9645], ["Zr", 0.8555, 0.4308, 0.9308], ["O", 0.4976, 0.4727, 0.9148], ["O", 0.906, 0.3369, 0.8981], ["Zr", 0.3406, 0.5119, 0.9358], ["Zr", 0.8746, 0.1671, 0.8173], ["O", 0.2305, 0.1252, 0.8024], ["O", 0.9291, 0.1886, 0.7454], ["O", 0.6044, 0.1988, 0.9068], ["Al", 0.3731, 0.9224, 0.7323], ["O", 0.5603, 0.3881, 0.8491], ["O", 0.139, 0.309, 0.644], ["O", 0.6754, 0.3495, 0.6435], ["O", 0.5478, 0.664, 0.751], ["Al", 0.65, 0.5279, 0.9436], ["Zr", 0.0463, 0.9433, 0.8058], ["Al", 0.2444, 0.7888, 0.7899], ["Zr", 0.4022, 0.1062, 0.9234], ["O", 0.4185, 0.5981, 0.6955], ["O", 0.1794, 0.8591, 0.6453], ["O", 0.2407, 0.4554, 0.7424], ["O", 0.6707, 0.3713, 0.9607], ["O", 0.1958, 0.3638, 0.9634], ["O", 0.917, 0.1459, 0.8613], ["O", 0.2146, 0.4235, 0.8995], ["Al", 0.0848, 0.4745, 0.8885], ["O", 0.0166, 0.7025, 0.6941], ["O", 0.095, 0.5269, 0.8495], ["O", 0.0852, 0.9718, 0.7001], ["O", 0.5173, 0.5039, 0.6453], ["O", 0.3518, 0.165, 0.9619], ["O", 0.9511, 0.9785, 0.9087], ["Al", 0.0476, 0.1584, 0.6673], ["O", 0.7127, 0.1008, 0.7873], ["O", 0.3382, 0.1493, 0.6442], ["O", 0.1502, 0.8149, 0.9641], ["O", 0.983, 0.4892, 0.9654], ["Al", 0.2736, 0.1472, 0.7058], ["O", 0.1843, 0.2517, 0.697], ["Zr", 0.5889, 0.2766, 0.7234], ["O", 0.6891, 0.7316, 0.8772], ["Al", 0.5379, 0.0734, 0.7907], ["O", 0.4551, 0.2861, 0.6919], ["O", 0.8009, 0.6617, 0.9649], ["O", 0.3002, 0.1863, 0.8931], ["Al", 0.5598, 0.882, 0.9392], ["O", 0.5052, 0.5232, 0.9661], ["Al", 0.5378, 0.7569, 0.8766], ["Zr", 0.0813, 0.1141, 0.8772], ["O", 0.2226, 0.3068, 0.8473], ["O", 0.2179, 0.8586, 0.7548], ["O", 0.9996, 0.502, 0.6429], ["Al", 0.583, 0.4092, 0.6664], ["O", 0.5268, 0.0735, 0.7495], ["O", 0.499, 0.9857, 0.9606], ["O", 0.5847, 0.9297, 0.8645], ["O", 0.7032, 0.9452, 0.7377], ["Al", 0.3532, 0.0043, 0.6598], ["Al", 0.37, 0.6014, 0.7645], ["Al", 0.0184, 0.8394, 0.6666], ["O", 0.7849, 0.3254, 0.752], ["Al", 0.8121, 0.4894, 0.7716], ["O", 0.5664, 0.8759, 0.6883], ["Al", 0.6687, 0.3384, 0.8295], ["Zr", 0.4169, 0.3972, 0.8738], ["O", 0.7164, 0.9993, 0.9181], ["Zr", 0.7152, 0.1195, 0.8826], ["O", 0.6257, 0.4461, 0.7552], ["O", 0.8721, 0.6931, 0.6454], ["O", 0.2563, 0.6276, 0.7903], ["O", 0.8128, 0.1573, 0.6443], ["O", 0.0334, 0.9421, 0.854]]}, "structure_after_r2scan": {"lattice_angstrom": [[9.228, 5.328, 0.0], [-9.228, 5.328, 0.0], [0.0, 0.0, 45.099]], "sites_fractional": [["Si", 0.0, 0.4984, 0.6066], ["Si", 0.169, 0.8336, 0.6073], ["Si", 0.0033, 0.9982, 0.6077], ["Si", 0.1635, 0.3296, 0.6088], ["Si", 0.3339, 0.6659, 0.6073], ["Si", 0.3356, 0.1631, 0.6078], ["Si", 0.5032, 0.5, 0.6084], ["Si", 0.6663, 0.8301, 0.6075], ["Si", 0.506, 0.9989, 0.6072], ["Si", 0.6702, 0.3359, 0.6077], ["Si", 0.8396, 0.6698, 0.6089], ["Si", 0.8343, 0.1645, 0.6083], ["C", 0.1672, 0.6666, 0.5941], ["C", 0.337, 0.9975, 0.5937], ["C", 0.1693, 0.1656, 0.5944], ["C", 0.3337, 0.497, 0.5949], ["C", 0.5018, 0.8327, 0.593], ["C", 0.5009, 0.3324, 0.5944], ["C", 0.67, 0.6653, 0.5944], ["C", 0.8352, 0.9982, 0.5944], ["C", 0.6697, 0.1678, 0.5944], ["C", 0.835, 0.5016, 0.5937], ["C", 0.0037, 0.834, 0.5937], ["C", 0.9995, 0.3313, 0.5937], ["Si", 0.1667, 0.667, 0.5519], ["Si", 0.3339, 0.9991, 0.5518], ["Si", 0.1672, 0.1666, 0.5522], ["Si", 0.3332, 0.4989, 0.5524], ["Si", 0.5002, 0.8333, 0.5516], ["Si", 0.4999, 0.3334, 0.5521], ["Si", 0.6673, 0.6662, 0.5522], ["Si", 0.8337, 0.9996, 0.5522], ["Si", 0.6674, 0.167, 0.552], ["Si", 0.8333, 0.5005, 0.5519], ["Si", 0.0005, 0.8334, 0.5518], ["Si", 0.9996, 0.3326, 0.5519], ["C", 0.1667, 0.5, 0.538], ["C", 0.3333, 0.8333, 0.538], ["C", 0.1667, 1.0, 0.538], ["C", 0.3333, 0.3333, 0.538], ["C", 0.5, 0.6667, 0.538], ["C", 0.5, 0.1667, 0.538], ["C", 0.6667, 0.5, 0.538], ["C", 0.8333, 0.8333, 0.538], ["C", 0.6667, 1.0, 0.538], ["C", 0.8333, 0.3333, 0.538], ["C", 0.0, 0.6667, 0.538], ["C", 0.0, 0.1667, 0.538], ["Si", 0.1667, 0.5, 0.496], ["Si", 0.3333, 0.8333, 0.496], ["Si", 0.1667, 1.0, 0.496], ["Si", 0.3333, 0.3333, 0.496], ["Si", 0.5, 0.6667, 0.496], ["Si", 0.5, 0.1667, 0.496], ["Si", 0.6667, 0.5, 0.496], ["Si", 0.8333, 0.8333, 0.496], ["Si", 0.6667, 1.0, 0.496], ["Si", 0.8333, 0.3333, 0.496], ["Si", 0.0, 0.6667, 0.496], ["Si", 0.0, 0.1667, 0.496], ["C", 0.1667, 0.6667, 0.482], ["C", 0.3333, 0.0, 0.482], ["C", 0.1667, 0.1667, 0.482], ["C", 0.3333, 0.5, 0.482], ["C", 0.5, 0.8333, 0.482], ["C", 0.5, 0.3333, 0.482], ["C", 0.6667, 0.6667, 0.482], ["C", 0.8333, 0.0, 0.482], ["C", 0.6667, 0.1667, 0.482], ["C", 0.8333, 0.5, 0.482], ["C", 0.0, 0.8333, 0.482], ["C", 0.0, 0.3333, 0.482], ["Si", 0.1667, 0.6667, 0.4401], ["Si", 0.3333, 0.0, 0.4401], ["Si", 0.1667, 0.1667, 0.4401], ["Si", 0.3333, 0.5, 0.4401], ["Si", 0.5, 0.8333, 0.4401], ["Si", 0.5, 0.3333, 0.4401], ["Si", 0.6667, 0.6667, 0.4401], ["Si", 0.8333, 0.0, 0.4401], ["Si", 0.6667, 0.1667, 0.4401], ["Si", 0.8333, 0.5, 0.4401], ["Si", 0.0, 0.8333, 0.4401], ["Si", 0.0, 0.3333, 0.4401], ["C", 1.0, 0.5, 0.4263], ["C", 0.1667, 0.8333, 0.4263], ["C", 0.0, 0.0, 0.4263], ["C", 0.1667, 0.3333, 0.4263], ["C", 0.3333, 0.6667, 0.4263], ["C", 0.3333, 0.1667, 0.4263], ["C", 0.5, 0.5, 0.4263], ["C", 0.6667, 0.8333, 0.4263], ["C", 0.5, 1.0, 0.4263], ["C", 0.6667, 0.3333, 0.4263], ["C", 0.8333, 0.6667, 0.4263], ["C", 0.8333, 0.1667, 0.4263], ["Si", 1.0, 0.5, 0.3843], ["Si", 0.1667, 0.8333, 0.3843], ["Si", 0.0, 0.0, 0.3843], ["Si", 0.1667, 0.3333, 0.3843], ["Si", 0.3333, 0.6667, 0.3843], ["Si", 0.3333, 0.1667, 0.3843], ["Si", 0.5, 0.5, 0.3843], ["Si", 0.6667, 0.8333, 0.3843], ["Si", 0.5, 1.0, 0.3843], ["Si", 0.6667, 0.3333, 0.3843], ["Si", 0.8333, 0.6667, 0.3843], ["Si", 0.8333, 0.1667, 0.3843], ["C", 0.1667, 0.6667, 0.3703], ["C", 0.3333, 0.0, 0.3703], ["C", 0.1667, 0.1667, 0.3703], ["C", 0.3333, 0.5, 0.3703], ["C", 0.5, 0.8333, 0.3703], ["C", 0.5, 0.3333, 0.3703], ["C", 0.6667, 0.6667, 0.3703], ["C", 0.8333, 0.0, 0.3703], ["C", 0.6667, 0.1667, 0.3703], ["C", 0.8333, 0.5, 0.3703], ["C", 0.0, 0.8333, 0.3703], ["C", 0.0, 0.3333, 0.3703], ["H", 0.1667, 0.6667, 0.3466], ["H", 0.3333, 0.0, 0.3466], ["H", 0.1667, 0.1667, 0.3466], ["H", 0.3333, 0.5, 0.3466], ["H", 0.5, 0.8333, 0.3466], ["H", 0.5, 0.3333, 0.3466], ["H", 0.6667, 0.6667, 0.3466], ["H", 0.8333, 0.0, 0.3466], ["H", 0.6667, 0.1667, 0.3466], ["H", 0.8333, 0.5, 0.3466], ["H", 0.0, 0.8333, 0.3466], ["H", 0.0, 0.3333, 0.3466], ["Si", 0.995, 0.4983, 0.0016], ["Si", 0.1594, 0.8302, 0.9996], ["Si", 0.9964, 0.0003, 0.9996], ["Si", 0.167, 0.3356, 0.9995], ["Si", 0.3264, 0.6678, 0.0003], ["Si", 0.3326, 0.1652, 0.9982], ["Si", 0.4978, 0.5047, 0.0025], ["Si", 0.6662, 0.8355, 0.0011], ["Si", 0.497, 0.9986, 0.9979], ["Si", 0.6649, 0.339, 0.9988], ["Si", 0.8267, 0.6677, 0.9997], ["Si", 0.8354, 0.1672, 0.9983], ["C", 0.1623, 0.6659, 0.0143], ["C", 0.331, 0.9983, 0.0126], ["C", 0.1669, 0.1676, 0.0126], ["C", 0.3306, 0.5034, 0.0142], ["C", 0.4966, 0.8333, 0.0131], ["C", 0.4975, 0.3345, 0.0132], ["C", 0.664, 0.6697, 0.0152], ["C", 0.8311, 0.0014, 0.0146], ["C", 0.6652, 0.169, 0.011], ["C", 0.8298, 0.5013, 0.0142], ["C", 0.996, 0.8334, 0.0135], ["C", 0.9992, 0.3328, 0.0137], ["Si", 0.1661, 0.6665, 0.056], ["Si", 0.333, 0.9996, 0.055], ["Si", 0.1668, 0.1667, 0.0551], ["Si", 0.3326, 0.5009, 0.056], ["Si", 0.4992, 0.8333, 0.0555], ["Si", 0.4997, 0.333, 0.0555], ["Si", 0.6667, 0.6677, 0.0564], ["Si", 0.8331, 0.0004, 0.0558], ["Si", 0.6664, 0.1672, 0.0546], ["Si", 0.8324, 0.5001, 0.0558], ["Si", 0.9991, 0.8331, 0.0554], ["Si", 0.9998, 0.3325, 0.0556], ["C", 0.1667, 0.5, 0.0697], ["C", 0.3333, 0.8333, 0.0697], ["C", 0.1667, 1.0, 0.0697], ["C", 0.3333, 0.3333, 0.0697], ["C", 0.5, 0.6667, 0.0697], ["C", 0.5, 0.1667, 0.0697], ["C", 0.6667, 0.5, 0.0697], ["C", 0.8333, 0.8333, 0.0697], ["C", 0.6667, 1.0, 0.0697], ["C", 0.8333, 0.3333, 0.0697], ["C", 0.0, 0.6667, 0.0697], ["C", 0.0, 0.1667, 0.0697], ["Si", 0.1667, 0.5, 0.1117], ["Si", 0.3333, 0.8333, 0.1117], ["Si", 0.1667, 1.0, 0.1117], ["Si", 0.3333, 0.3333, 0.1117], ["Si", 0.5, 0.6667, 0.1117], ["Si", 0.5, 0.1667, 0.1117], ["Si", 0.6667, 0.5, 0.1117], ["Si", 0.8333, 0.8333, 0.1117], ["Si", 0.6667, 1.0, 0.1117], ["Si", 0.8333, 0.3333, 0.1117], ["Si", 0.0, 0.6667, 0.1117], ["Si", 0.0, 0.1667, 0.1117], ["C", 0.1667, 0.6667, 0.1256], ["C", 0.3333, 0.0, 0.1256], ["C", 0.1667, 0.1667, 0.1256], ["C", 0.3333, 0.5, 0.1256], ["C", 0.5, 0.8333, 0.1256], ["C", 0.5, 0.3333, 0.1256], ["C", 0.6667, 0.6667, 0.1256], ["C", 0.8333, 0.0, 0.1256], ["C", 0.6667, 0.1667, 0.1256], ["C", 0.8333, 0.5, 0.1256], ["C", 0.0, 0.8333, 0.1256], ["C", 0.0, 0.3333, 0.1256], ["Si", 0.1667, 0.6667, 0.1675], ["Si", 0.3333, 0.0, 0.1675], ["Si", 0.1667, 0.1667, 0.1675], ["Si", 0.3333, 0.5, 0.1675], ["Si", 0.5, 0.8333, 0.1675], ["Si", 0.5, 0.3333, 0.1675], ["Si", 0.6667, 0.6667, 0.1675], ["Si", 0.8333, 0.0, 0.1675], ["Si", 0.6667, 0.1667, 0.1675], ["Si", 0.8333, 0.5, 0.1675], ["Si", 0.0, 0.8333, 0.1675], ["Si", 0.0, 0.3333, 0.1675], ["C", 1.0, 0.5, 0.1813], ["C", 0.1667, 0.8333, 0.1813], ["C", 0.0, 0.0, 0.1813], ["C", 0.1667, 0.3333, 0.1813], ["C", 0.3333, 0.6667, 0.1813], ["C", 0.3333, 0.1667, 0.1813], ["C", 0.5, 0.5, 0.1813], ["C", 0.6667, 0.8333, 0.1813], ["C", 0.5, 1.0, 0.1813], ["C", 0.6667, 0.3333, 0.1813], ["C", 0.8333, 0.6667, 0.1813], ["C", 0.8333, 0.1667, 0.1813], ["Si", 1.0, 0.5, 0.2233], ["Si", 0.1667, 0.8333, 0.2233], ["Si", 0.0, 0.0, 0.2233], ["Si", 0.1667, 0.3333, 0.2233], ["Si", 0.3333, 0.6667, 0.2233], ["Si", 0.3333, 0.1667, 0.2233], ["Si", 0.5, 0.5, 0.2233], ["Si", 0.6667, 0.8333, 0.2233], ["Si", 0.5, 1.0, 0.2233], ["Si", 0.6667, 0.3333, 0.2233], ["Si", 0.8333, 0.6667, 0.2233], ["Si", 0.8333, 0.1667, 0.2233], ["C", 0.1667, 0.6667, 0.2373], ["C", 0.3333, 0.0, 0.2373], ["C", 0.1667, 0.1667, 0.2373], ["C", 0.3333, 0.5, 0.2373], ["C", 0.5, 0.8333, 0.2373], ["C", 0.5, 0.3333, 0.2373], ["C", 0.6667, 0.6667, 0.2373], ["C", 0.8333, 0.0, 0.2373], ["C", 0.6667, 0.1667, 0.2373], ["C", 0.8333, 0.5, 0.2373], ["C", 0.0, 0.8333, 0.2373], ["C", 0.0, 0.3333, 0.2373], ["H", 0.1667, 0.6667, 0.261], ["H", 0.3333, 0.0, 0.261], ["H", 0.1667, 0.1667, 0.261], ["H", 0.3333, 0.5, 0.261], ["H", 0.5, 0.8333, 0.261], ["H", 0.5, 0.3333, 0.261], ["H", 0.6667, 0.6667, 0.261], ["H", 0.8333, 0.0, 0.261], ["H", 0.6667, 0.1667, 0.261], ["H", 0.8333, 0.5, 0.261], ["H", 0.0, 0.8333, 0.261], ["H", 0.0, 0.3333, 0.261], ["O", 0.0827, 0.5883, 0.9139], ["Zr", 0.9021, 0.4719, 0.68], ["Zr", 0.8861, 0.9662, 0.7274], ["Zr", 0.8576, 0.7377, 0.8873], ["Al", 0.483, 0.6886, 0.6636], ["O", 0.5101, 0.0025, 0.6449], ["O", 0.5254, 0.2165, 0.7997], ["O", 0.3981, 0.5742, 0.855], ["O", 0.8107, 0.4445, 0.8095], ["O", 0.7112, 0.2014, 0.8415], ["O", 0.8536, 0.0304, 0.6877], ["Al", 0.2134, 0.4188, 0.7003], ["O", 0.8149, 0.6386, 0.7689], ["O", 0.9712, 0.5433, 0.7525], ["Zr", 0.0075, 0.3712, 0.7521], ["Al", 0.9677, 0.5744, 0.8315], ["Al", 0.667, 0.6011, 0.7461], ["O", 0.3466, 0.9959, 0.6993], ["O", 0.846, 0.161, 0.9622], ["Zr", 0.3729, 0.2617, 0.7815], ["O", 0.3717, 0.7445, 0.7395], ["O", 0.67, 0.849, 0.964], ["O", 0.7848, 0.7388, 0.7204], ["O", 0.7782, 0.548, 0.9147], ["O", 0.0209, 0.3221, 0.7975], ["Al", 0.6838, 0.0173, 0.6731], ["O", 0.0338, 0.4118, 0.7013], ["O", 0.3172, 0.6709, 0.9618], ["O", 0.4605, 0.7153, 0.9143], ["O", 0.3504, 0.4373, 0.791], ["O", 0.3377, 0.6684, 0.6428], ["Zr", 0.2303, 0.4622, 0.826], ["O", 0.7002, 0.4335, 0.6968], ["Al", 0.7092, 0.0964, 0.7453], ["O", 0.8935, 0.623, 0.8592], ["O", 0.0095, 0.9948, 0.6449], ["O", 0.3753, 0.9014, 0.8043], ["O", 0.3103, 0.8829, 0.9151], ["O", 0.3289, 0.1731, 0.7416], ["O", 0.6478, 0.8206, 0.6434], ["Al", 0.8443, 0.003, 0.9438], ["O", 0.8872, 0.9826, 0.808], ["Zr", 0.9886, 0.7423, 0.7374], ["Al", 0.2035, 0.7311, 0.9379], ["Al", 0.5264, 0.7582, 0.7227], ["O", 0.6705, 0.1379, 0.7024], ["O", 0.0658, 0.7303, 0.8084], ["O", 0.9993, 0.919, 0.7592], ["O", 0.981, 0.9987, 0.9643], ["Zr", 0.853, 0.4198, 0.932], ["O", 0.4879, 0.4552, 0.9146], ["O", 0.8952, 0.322, 0.8987], ["Zr", 0.3358, 0.5015, 0.9359], ["Zr", 0.8563, 0.1446, 0.8175], ["O", 0.2113, 0.1005, 0.8017], ["O", 0.906, 0.1578, 0.7446], ["O", 0.5843, 0.1777, 0.9058], ["Al", 0.3533, 0.8974, 0.7317], ["O", 0.5433, 0.3674, 0.8492], ["O", 0.135, 0.3062, 0.6444], ["O", 0.6741, 0.3503, 0.6442], ["O", 0.5226, 0.6292, 0.7493], ["Al", 0.644, 0.515, 0.9439], ["Zr", 0.0293, 0.9201, 0.8061], ["Al", 0.2249, 0.7636, 0.789], ["Zr", 0.3887, 0.0861, 0.9244], ["O", 0.3931, 0.5664, 0.694], ["O", 0.1765, 0.8548, 0.6454], ["O", 0.2144, 0.4312, 0.7406], ["O", 0.6681, 0.3631, 0.9611], ["O", 0.1903, 0.3588, 0.9635], ["O", 0.9031, 0.1288, 0.8613], ["O", 0.2068, 0.4119, 0.8995], ["Al", 0.0738, 0.4583, 0.8883], ["O", 0.9982, 0.6806, 0.6936], ["O", 0.078, 0.5041, 0.849], ["O", 0.0711, 0.9473, 0.7007], ["O", 0.5149, 0.5061, 0.6457], ["O", 0.3484, 0.161, 0.9621], ["O", 0.9342, 0.9576, 0.9085], ["Al", 0.0057, 0.148, 0.6645], ["O", 0.6929, 0.0766, 0.7873], ["O", 0.3452, 0.1456, 0.6439], ["O", 0.1489, 0.8119, 0.9639], ["O", 0.9861, 0.491, 0.9655], ["Al", 0.2464, 0.1301, 0.7051], ["O", 0.1489, 0.2242, 0.696], ["Zr", 0.5633, 0.241, 0.7213], ["O", 0.6766, 0.7124, 0.8766], ["Al", 0.5183, 0.0498, 0.7909], ["O", 0.4331, 0.2718, 0.6921], ["O", 0.7945, 0.6531, 0.9646], ["O", 0.2826, 0.166, 0.8935], ["Al", 0.545, 0.8687, 0.9396], ["O", 0.5011, 0.5169, 0.9658], ["Al", 0.5259, 0.7385, 0.8761], ["Zr", 0.0654, 0.0928, 0.8775], ["O", 0.2075, 0.2867, 0.8473], ["O", 0.1965, 0.8306, 0.7537], ["O", 0.9959, 0.497, 0.6426], ["Al", 0.5648, 0.3947, 0.6668], ["O", 0.5052, 0.0478, 0.7497], ["O", 0.4935, 0.9812, 0.9608], ["O", 0.5741, 0.9123, 0.8644], ["O", 0.6806, 0.9156, 0.7386], ["Al", 0.3525, 0.9965, 0.6597], ["Al", 0.3458, 0.5723, 0.7632], ["Al", 0.0114, 0.8285, 0.6667], ["O", 0.7619, 0.2947, 0.7502], ["Al", 0.7872, 0.4564, 0.7703], ["O", 0.5442, 0.8436, 0.6887], ["Al", 0.6494, 0.316, 0.8294], ["Zr", 0.4005, 0.3754, 0.8743], ["O", 0.7037, 0.9883, 0.9187], ["Zr", 0.7005, 0.1028, 0.8827], ["O", 0.5975, 0.4088, 0.7544], ["O", 0.8662, 0.6886, 0.645], ["O", 0.2409, 0.6052, 0.7901], ["O", 0.8306, 0.1504, 0.6452], ["O", 0.0207, 0.9214, 0.8542]]}, "definitions": "The barrier for holes is the channel's valence edge less the insulator's, and that for electrons is the insulator's conduction edge less the channel's. By our own rule, the glass's valence edge passes over one filled level for every 20 anions, which in oxides usually puts it 0.2 to 0.7 eV under the highest, and with nitrogen can put it further. Its conduction edge passes over up to as many empty levels that are spread over fewer than ten atoms.", "run_times": ["r²SCAN and HSE06 on the channel's crystal (8 atoms): 8 s on 16 vCPUs (Intel Xeon).", "melt, quench and vibrations of the glass with PET-MAD, 6 runs (108 atoms): 985 to 3,198 s each on 4 vCPUs (AMD EPYC, Intel Xeon).", "r²SCAN relaxation of the glass in the DFT code, 6 runs (108 atoms): 69 to 282 s each on 16 vCPUs (AMD EPYC, Intel Xeon).", "levels of the glass in the DFT code, once with HSE06 and twice with dielectric-dependent PBE0, 6 runs (108 atoms): 236 to 320 s each on 16 vCPUs (AMD EPYC).", "melt and quench of the insulator on the channel with PET-MAD, 10 runs (288 atoms): 1,378 to 4,915 s each on 16 vCPUs (AMD EPYC, Intel Xeon).", "r²SCAN relaxation of the stack in the DFT code, 10 runs (384 atoms): 168 to 424 s each on 16 vCPUs (AMD EPYC, Intel Xeon)."]}